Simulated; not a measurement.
{"formula": "Ca2YRh9", "space_group": "R-3m", "property": "plasma frequency and Fermi velocity", "method": {"name": "r²SCAN", "program": "The DFT code and BoltzTraP2 26.3.1", "known_error": "In our tests on 28 metals, its plasma frequencies missed the measured ones by 13% in the median and were mostly too high, most of all in the magnets Fe and FeSn, at 1.7 and 2.6 times the measured."}, "notes": ["BoltzTraP2 interpolated the bands from 290 irreducible k-points. The sums over the Fermi surface are at 300 K, without spin–orbit coupling. The plasma frequency is Drude's, unscreened. All electrons are taken to have one mean free path λ, which isn't calculated. Correlations that make electrons heavier are left out."], "structure": {"cell": {"a": 5.232, "c": 26.052}, "sites": [["Ca", "6c", 0, 0, 0.1407], ["Y", "3a", 0, 0, 0], ["Rh", "3b", 0, 0, 0.5], ["Rh", "6c", 0, 0, 0.3324], ["Rh", "18h", 0.1654, 0.8346, 0.4145]], "relaxed_in": "r²SCAN", "starting_structure": "a calculated one from the Alexandria database"}, "values": {"plasma_frequency_eV": 3.4, "rms_fermi_velocity_1e5_m_per_s": 3.0, "resistivity_times_mean_free_path_1e-16_ohm_m2": 14.6, "lowest_plasma_frequency_eV": 2.16, "highest_plasma_frequency_eV": 3.88, "resistivity_times_mean_free_path_along_best_axis_1e-16_ohm_m2": 11.9, "resistivity_times_mean_free_path_along_worst_axis_1e-16_ohm_m2": 26.6}, "ground_state": {"method": "r²SCAN", "program": "dft", "energy_above_hull_meV_per_atom": 36, "magnetic_order": "none"}, "notes_on_the_results": {"notes": ["The plasma frequency is 3.88 eV in the ab plane and 2.16 along c, with a root mean square of 3.40. On their own k-mesh, these sums have 0.84 states per eV and atom at the Fermi level.", "The resistivity times λ is 11.9 × 10⁻¹⁶ Ω m² in the ab plane and 26.6 along c, with a harmonic mean of 14.6."]}, "run_times": {"this_property": ["r²SCAN single point with band energies (12 atoms, 256 k-points, bands at 48 k-points): 30 s on 4 vCPUs (Intel Xeon).", "r²SCAN single point with band energies, 4 runs (12 atoms, 256 k-points): from 10 s (bands at 132 k-points) to 44 s (bands at 320 k-points) on 16 vCPUs, summing to 93 s.", "BoltzTraP2, band interpolation and Boltzmann transport, 3 runs (12 atoms): from 5 s (12 bands, 48 irreducible k-points) to 6 s (11 bands, 290 irreducible k-points) on 4 vCPUs (AMD EPYC), summing to 17 s.", "Together these used 28 vCPU-minutes."]}}